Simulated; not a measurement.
{"formula": "Ti8FeAg3", "space_group": "P4/mmm", "property": "orbital make-up of the electronic states", "method": {"name": "r²SCAN, with Löwdin's projections of the states", "program": "our DFT code", "known_error": "In our tests on 61 crystals, our DFT code and VASP agreed within 0.05 eV on a centre and 1 point on a share nine times in ten, but another choice of orbitals often changes a share by 10 to 60% of itself, and typically moves a centre by 0.1 eV, or by 0.3 for an early metal's d and 0.7 for a metal's p."}, "notes": ["Our DFT code projects the states on free atoms' orbitals, made orthogonal by Löwdin's method, and our own script averages over energy, so counts and shares are approximate.", "A shell's centre is the mean energy of the middle 80% of its filled states, over all its element's atoms, and its marks are the means around their 10% and 90% points. Its count includes its share of the bonds, so a formally empty shell has one too.", "Energies are from the Fermi level, and states are counted down to −12 eV, or −17 for Ti 3d. A shell may have gaps between its marks, so its centre is a mean and needn't be a level. Weight in a distant band can pull a mark far out, and the centre too.", "Densities of states are of both spins, and are converged to about 5%, except beside narrow peaks and in dips. Those at the Fermi level are averaged over about 0.1 eV, so beside a steep edge they take in its tail.", "The rest of the states lies in shells that aren't named, such as most elements' outer s, or in no orbital, as between the atoms. Most metals' empty p shells aren't projected on, so their neighbours' counts and shares take in part of that weight.", "The remaining notes are on the crystal's structure and ground state.", "r²SCAN puts the magnetic metals Cr, Fe and Co too low in energy beside many of their compounds, so one that has been made can seem unstable, most of all where that element is among its competing phases."], "structure": {"cell": {"a": 2.946, "c": 22.587}, "sites": [["Ti", "2g", 0, 0, 0.1481], ["Ti", "2g", 0, 0, 0.3278], ["Ti", "2h", 0.5, 0.5, 0.065], ["Ti", "2h", 0.5, 0.5, 0.41], ["Fe", "1a", 0, 0, 0], ["Ag", "1b", 0, 0, 0.5], ["Ag", "2h", 0.5, 0.5, 0.238]], "relaxed_in": "r²SCAN", "starting_structure": "a guess, made by putting other elements into another crystal's structure, and relaxing or resizing it with learned potentials"}, "values": {"filled_shells": {"Ti 3d": {"electrons_per_atom": 2.9, "centre_eV": -1.36, "lower_mark_eV": -3.4, "upper_mark_eV": -0.4}, "Fe 3d": {"electrons_per_atom": 7.0, "centre_eV": -1.82, "lower_mark_eV": -3.0, "upper_mark_eV": -0.8}, "Ag 4d": {"electrons_per_atom": 9.7, "centre_eV": -5.41, "lower_mark_eV": -6.1, "upper_mark_eV": -4.3}}, "states_at_the_fermi_level_per_eV_per_atom": 0.52, "mean_states_per_eV_per_atom_in_ranges_from_the_fermi_level": {"−1.5 to 0 eV": 1.13, "−0.3 to 0 eV": 0.57, "0 to 0.3 eV": 0.65, "0 to 1.5 eV": 1.26}, "shares_at_the_fermi_level_percent": {"Ti 3d": 71, "Fe 3d": 5, "Ag 4d": 2, "the rest": 23}, "states_at_the_fermi_level_per_eV_per_atom_of_its_element": {"Ti 3d": 0.55, "Fe 3d": 0.31, "Ag 4d": 0.038}}, "ground_state": {"method": "r²SCAN", "program": "our DFT code", "energy_above_hull_meV_per_atom": 11, "magnetic_order": "none"}, "notes_on_the_results": {"notes": ["Within 1.5 eV of the Fermi level the density of states, per eV and atom and averaged over about 0.1 eV, is highest (2.00) at +1.05 eV. Within 1.5 eV of the Fermi level it is lowest (0.52) at the Fermi level."]}, "run_times": {"this_property": ["Our DFT code, r²SCAN single point with density of states (12 atoms, 432 k-points, 1,452-point k-mesh for the density of states): 30 s on 16 vCPUs (AMD EPYC)."]}}